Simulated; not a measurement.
{"formula": "PtZn2Al", "space_group": "Pmmn", "property": "orbital make-up of the electronic states", "method": {"name": "r²SCAN, with Löwdin's projections of the states", "program": "our DFT code", "known_error": "In our tests on 61 crystals, our DFT code and VASP agreed within 0.05 eV on a centre and 1 point on a share nine times in ten, but another choice of orbitals often changes a share by 10 to 60% of itself, and typically moves a centre by 0.1 eV, or by 0.3 for an early metal's d and 0.7 for a metal's p."}, "notes": ["Our DFT code projects the states on free atoms' orbitals, made orthogonal by Löwdin's method, and our own script averages over energy, so counts and shares are approximate.", "A shell's centre is the mean energy of the middle 80% of its filled states, over all its element's atoms, and its marks are the means around their 10% and 90% points. Its count includes its share of the bonds, so a formally empty shell has one too.", "In our tests against measurement (in arXiv:1505.05245 and arXiv:2007.11150), r²SCAN put the d states of Zn and Cd 1.6 to 3.2 eV too high.", "Energies are from the Fermi level, and states are counted down to −12 eV, or −17 for Zn 3d and Al 3p. A shell may have gaps between its marks, so its centre is a mean and needn't be a level. Weight in a distant band can pull a mark far out, and the centre too.", "Densities of states are of both spins, and are converged to about 5%, except beside narrow peaks and in dips. Those at the Fermi level are averaged over about 0.1 eV, so beside a steep edge they take in its tail.", "These states are calculated without spin–orbit coupling, which would split Pt 5d."], "caution": "Some of these results are doubtful; see the notes after them.", "values": {"filled_shells": {"Pt 5d": {"electrons_per_atom": 9.2, "centre_eV": -4.22, "lower_mark_eV": -6.5, "upper_mark_eV": -2.4}, "Zn 3d": {"electrons_per_atom": 10.0, "centre_eV": -8.08, "lower_mark_eV": -8.6, "upper_mark_eV": -7.3}, "Al 3p": {"electrons_per_atom": 2.9, "centre_eV": -4.66, "lower_mark_eV": -8.9, "upper_mark_eV": -0.9}}, "states_at_the_fermi_level_per_eV_per_atom": 0.25, "mean_states_per_eV_per_atom_in_ranges_from_the_fermi_level": {"−1.5 to 0 eV": 0.27, "−0.3 to 0 eV": 0.23, "0 to 0.3 eV": 0.28, "0 to 1.5 eV": 0.19}, "shares_at_the_fermi_level_percent": {"Al 3p": 36, "Pt 5d": 16, "Zn 3d": 2, "the rest": 46}, "states_at_the_fermi_level_per_eV_per_atom_of_its_element": {"Pt 5d": 0.16, "Zn 3d": 0.01, "Al 3p": 0.36}}, "structure": {"origin_choice": 2, "cell": {"a": 4.446, "b": 5.333, "c": 4.797}, "sites": [["Pt", "2a", 0.25, 0.25, 0.1604], ["Zn", "4e", 0.25, 0.0039, 0.6509], ["Al", "2b", 0.25, 0.75, 0.1271]], "relaxed_in": "r²SCAN", "starting_structure": "a calculated one from the Open Quantum Materials Database"}, "ground_state": {"method": "r²SCAN", "program": "our DFT code", "energy_above_hull_meV_per_atom": 101, "magnetic_order": "none"}, "notes_on_the_results": {"notes": ["Within 1.5 eV of the Fermi level the density of states, per eV and atom and averaged over about 0.1 eV, is highest (0.33) at the lower end of that range. Within 1.5 eV of the Fermi level it is lowest (0.095) at +1.25 eV.", "The rest of the states lies in shells that aren't named, such as most elements' outer s, or in no orbital, as between the atoms. At the Fermi level it is so large that the named shells are a poor description. Most metals' empty p shells aren't projected on, so their neighbours' counts and shares take in part of that weight.", "The remaining notes are on the crystal's structure and ground state.", "Another structure of this formula, one from Alexandria in space group P6_3/mmc, lies 63 meV per atom below the crystal."]}, "run_times": {"this_property": ["Our DFT code, r²SCAN single point with density of states (8 atoms, 448 k-points, 2,730-point k-mesh for the density of states): 18 s on 16 vCPUs (Intel Xeon)."]}}